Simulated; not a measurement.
{"material": "amorphous La₅₄Hf₄₆ oxynitride with 33% N", "nominal_atomic_percent": {"Hf": 18.51, "La": 21.73, "N": 19.72, "O": 40.04}, "how_its_cells_were_made": "The learned potential PET-MAD-S 1.6 cooled 6 melts of about 102 atoms (starting temperature 4500 K) at 98 to 99 K/ps, with its pressure corrected to DFT's, to 45% of their starting temperature, and then to 300 K in a few ps. VASP, in r²SCAN+rVV10 without spin, then relaxed each glass's atoms and volume at 0 K. Springs kept the hot anions from pairing. So fast a quench leaves more disorder than a real glass has, and the composition may really crystallise or unmix.", "cell": "Number 6 of 6. One cell's values scatter about the glass's.", "atoms_in_the_cell": {"Hf": 19, "La": 22, "N": 20, "O": 41}, "structure": {"method": "A learned potential's quench, last relaxed in r²SCAN+rVV10 by our DFT code.", "cubic_cell_side_angstrom": 11.703, "positions_angstrom": {"Hf": [[2.4, 2.09, 0.28], [9.74, 11.05, 9.73], [10.13, 3.84, 6.89], [3.31, 7.34, 9.9], [3.68, 1.83, 8.64], [6.99, 6.37, 11.05], [6.86, 6.66, 2.55], [2.16, 7.41, 6.32], [7.63, 6.37, 5.51], [4.97, 8.31, 0.77], [6.35, 9.89, 9.35], [0.3, 9.22, 8.25], [5.25, 7.72, 7.31], [1.16, 5.36, 8.48], [9.15, 0.92, 0.54], [10.11, 6.15, 1.3], [11.5, 2.74, 1.81], [8.85, 8.62, 11.34], [1.69, 5.07, 0.33]], "La": [[4.14, 4.53, 6.64], [2.48, 11.45, 2.86], [11.3, 5.48, 4.41], [9.91, 1.16, 4.85], [9.32, 3.89, 10.46], [2.38, 7.5, 2.92], [5.31, 9.27, 4.07], [3.29, 10.75, 10.64], [4.38, 4.48, 3.18], [1.52, 2.34, 5.58], [6.02, 0.09, 1.25], [3.55, 10.61, 6.92], [8.64, 9.55, 2.71], [9.49, 7.19, 8.38], [7.07, 1.67, 8.27], [0.34, 1.75, 9.03], [8.17, 10.05, 6.42], [0.52, 8.33, 11.64], [5.64, 1.37, 4.83], [8.05, 3.58, 2.7], [0.07, 9.74, 4.88], [5.69, 3.51, 11.64]], "N": [[1.56, 9.42, 6.66], [7.48, 1.97, 0.45], [4.93, 6.75, 10.99], [10.09, 1.29, 10.51], [7.95, 11.1, 8.75], [8.74, 10.69, 0.17], [0.54, 6.22, 1.58], [7.15, 8.09, 1.07], [7.43, 8.21, 9.85], [10.46, 9.04, 10.04], [2.39, 1.24, 10.19], [7.43, 7.99, 4.23], [7.0, 5.13, 1.17], [3.3, 6.47, 7.93], [0.73, 3.39, 0.0], [1.62, 6.14, 10.36], [0.44, 7.12, 7.82], [9.3, 6.38, 11.12], [4.83, 7.11, 2.5], [4.03, 8.31, 5.85]], "O": [[1.3, 9.52, 2.73], [7.15, 4.66, 10.08], [11.04, 2.02, 6.77], [2.47, 3.56, 8.17], [2.94, 8.4, 0.2], [0.42, 4.5, 6.33], [6.64, 5.13, 4.1], [0.79, 7.48, 4.7], [10.0, 4.05, 1.25], [10.23, 9.15, 7.1], [5.09, 2.21, 7.03], [2.36, 0.95, 7.29], [10.16, 8.25, 1.31], [4.06, 11.36, 4.7], [3.33, 3.91, 0.91], [6.84, 11.06, 3.28], [0.67, 0.37, 4.5], [9.93, 1.53, 2.37], [9.54, 3.48, 4.91], [5.96, 9.74, 7.21], [4.46, 8.82, 8.98], [5.22, 2.52, 9.7], [4.32, 9.91, 2.06], [0.52, 3.46, 3.44], [9.62, 10.55, 4.54], [9.17, 6.02, 3.07], [5.94, 5.91, 6.61], [1.78, 9.14, 9.72], [8.71, 3.28, 8.14], [9.44, 5.78, 6.3], [11.41, 11.26, 8.62], [11.08, 4.35, 8.8], [7.58, 7.71, 7.04], [2.92, 5.81, 4.83], [3.8, 0.8, 0.97], [4.61, 11.62, 8.91], [3.7, 2.96, 4.73], [7.71, 0.86, 5.99], [5.84, 2.57, 2.82], [1.11, 1.17, 1.5], [5.5, 10.14, 11.24]]}}, "density": {"method": "The volume that VASP's r²SCAN+rVV10 gave after the learned potential's quench.", "known_error": "It was 4% from the measured density (root mean square) in 45 oxide glasses and dense films.", "g_per_cm3": 7.65}, "thermal_conductivity": {"method": "Calculated by the harmonic theory of Allen and Feldman, in r²SCAN+rVV10 without spin, by our plane-wave PAW DFT code. That relaxed the cell's atoms again at its volume, to 0.003 eV/Å, and found its force constants by perturbation theory, at 500 eV and Γ. They were interpolated to 4×4×4 wavevectors, with the long-ranged forces of the Born charges. A mode's diffusivity sums its couplings to the others by the heat flux, and we gave that sum's delta function a Gaussian's standard deviation of 0.86 meV, which is four spacings of the lower half of the modes. The modes have Bose–Einstein statistics, and the structure is frozen at every temperature. Anharmonicity, the long free paths of sound waves, any electrons' heat and a film's interfaces are left out.", "known_error": "It usually reads low, and it failed its check on films. For about 55 bulk oxide glasses at room temperature, it gave a median 0.8 of the measured value, and 0.65 to 1.1 for eight in ten. About a quarter of those were measured as diffusivities, which we multiplied by our own heat capacities. For 19 oxide and nitride films the median was 0.8 too, but that range was 0.5 to 1.6, and it predicted the changes between one laboratory's films no better than assuming none. In–Zn and In–Ga–Zn oxides read 0.45 to 0.75, and no oxide of Hf or Zr could be checked. Other temperatures are nearly unchecked, and the cold values can be much lower still, as Si₃N₄'s was at 100 K.", "at_300_k_w_per_m_k": 0.743, "along_x_y_and_z_at_300_k_w_per_m_k": [0.722, 0.777, 0.729], "by_temperature_w_per_m_k": {"100 K": 0.416, "150 K": 0.547, "200 K": 0.638, "250 K": 0.7, "300 K": 0.743, "400 K": 0.794, "500 K": 0.822, "600 K": 0.838}}, "dielectric_response": {"method": "Perturbation theory in r²SCAN+rVV10 by our DFT code, on a shifted 2×2×2 mesh, with the ions' part from the harmonic modes at Γ. One soft mode can dominate that part in a cell.", "known_error": "These weren't themselves checked against measurements. In 356 oxide cells both constants were a median 2% above those of a method in VASP, whose static constant erred by about 25% against measured oxides. That one was 1.6 to 1.8 times too high for five of nine films with much La or Zr, and only 0.4 to 0.6 of the four highest measured constants, those of Nb₂O₅, SrTa₂O₆, LaLuO₃ and a bismuth borate.", "electronic_dielectric_constant": 5.18, "static_dielectric_constant": 26.7, "mean_born_charges_e": {"Hf": 4.43, "La": 4.19, "N": -3.23, "O": -2.73}}, "run_times": ["r²SCAN+rVV10 relaxation, perturbation theory with a field and Allen–Feldman sums in our DFT code (102 atoms): 994 s on 16 vCPUs (AMD EPYC)."]}